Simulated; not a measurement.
{"formula": "Si", "crystal": "Si", "space_group": "Fd-3m", "property": "how much a point defect lowers the lattice thermal conductivity", "of": {"defect": "Bi on Si's site", "site": "8a (0.125, 0.125, 0.125)", "charge": 1, "unpaired_electrons": 0, "guest's_distance_from_that_site_in_r²SCAN_Å": 0.01, "masses_amu": {"Bi": 209.0, "Si": 28.1}, "1e20_per_cm3_as_percent_of_the_atoms": 0.2}, "series": ["Defects on Si's site in Si, at a charge of +1, as scatterers of heat", "Bi on Si's site in Si, at each charge, as a scatterer of heat", "Bi on Si's site in different crystals, at a charge of +1, as a scatterer of heat"], "method": {"programs": "VASP 6.6.1 for the forces, phono3py 4.13 for three-phonon scattering and the Boltzmann equation, FourPhonon 1.3 for four-phonon scattering, and our own scripts for the sum over the three lowest branches, isotope scattering (by Tamura's formula), relaxations, force constants and T-matrix", "steps": ["The defect's spin and starting structure were taken from a separate search of ours in VASP, among several structures. By that search's energies in r²SCAN, set against HSE06's band edges, this is its stable charge for Fermi levels from 0 to 1.11 eV above the valence-band top, in a gap of 1.14 eV.", "It was relaxed in r²SCAN in supercells of 64 and 216 sites, and from r²SCAN's structure in HSE06 and in PBEsol in 64, each at that method's own lattice constants, in a uniform background charge. Since one k-point can distort a defect in the small supercell, r²SCAN relaxed it there with 4 symmetric ones, and the force that one alone then leaves was taken out of the other two methods' relaxations. Its distances and stretching constants are given for the large supercell in r²SCAN, and for the small one in the other two.", "In each of those, force constants were calculated for the guest and its first neighbours, and for any far-moved or spin-bearing atoms and their neighbours, by moves of ±0.02 Å, with symmetry used for equivalent atoms. In r²SCAN's small supercell that was done for the nearest 17 atoms, out to about the second neighbours, and every method takes the outer ones' part from there. HSE06 and PBEsol take the change from the small supercell to the large one from r²SCAN. Further out, to about 11 Å, the change in the force constants comes from the defect's strain and the pure crystal's third-order constants.", "Each phonon's rate of scattering is the T-matrix's, which holds to all orders for one defect in an endless crystal (after Mingo and others, 2010). It's averaged over the defect's orientations, multiplied by the concentration, and added to the phonon's other rates. A rate that is given for a frequency is a weighted mean over the phonons within about 12% of it, each scaled to it as the fourth power (or within about 20% and as the square, for the pure crystal's). So near a sharp resonance it can be far from the rate at that very frequency. Mass and bonds interfere, so their separate parts don't add up to the whole. A resonance here is a frequency at which one scattering channel's phase shift rises through an odd multiple of π/2, where that channel scatters as strongly as it can. It may be sharp or very broad, and is counted only if the shift goes on by at least 0.1π before it falls back. The shifts are found with the crystal's spectrum smoothed over about 0.2% of its highest frequency, so a resonance that needs a sharper feature of that spectrum, such as a flat band's edge, isn't counted. In 200 tests on coarser grids of frequencies and wavevectors, 96% gave the same result within 3%. In the others the lowest resonance moved by up to 60%, or was found on only one grid.", "The pure crystal was relaxed in each method, at 0 K and with no thermal expansion. HSE06's was relaxed in r²SCAN with the hybrid's change in the forces and stress added, as found in a supercell of 64 atoms.", "Its harmonic force constants come from moving each atom by ±0.02 Å, in r²SCAN in a supercell of 216 atoms. HSE06's and PBEsol's are those, plus the method's own difference from r²SCAN in 64 atoms. Each supercell has one k-point, away from Γ, and a cutoff of 420 eV.", "Its third- and fourth-order constants were fitted to the forces in small, randomly shaken supercells, in r²SCAN and in PBEsol. HSE06 has no fit of its own. It takes r²SCAN's, with the third order multiplied by 1.02, the ratio of the two methods' cubic forces in one shaken supercell.", "The conductivity is the lattice's alone, with three-phonon, four-phonon and natural isotope scattering, and is a mean over directions unless one is named. Relaxation times were summed over a mesh of 29,791 wavevectors, except in the three lowest branches, which our own script summed over 6,000 distinct ones that crowd towards Γ. There the three- and four-phonon rates are interpolated, with the three-phonon ones near Γ calculated on meshes two and four times as fine. For longer waves than were calculated, both are taken to fall as the square of the frequency. What the full solution of the Boltzmann equation adds to the relaxation times' result was taken from a mesh of 9,261 wavevectors, and the tunnelling between branches was added."], "known_error": "This method missed our pass mark against measurements at 300 K. For 11 impurities that give few free carriers, r²SCAN's added thermal resistivity is typically off by a factor of 1.6, either way, where the mark was 1.5. The worst three are off by 2.5 to 3, and the conductivity itself typically by 22%. Of 21 pairs of their samples that differ clearly, 15 are in the right order. A twelfth impurity gave no result. It's much worse for dopants that give free carriers. For five in Si, 3C-SiC and GaN, the measured added resistivity is typically four times r²SCAN's, and can be far more, probably because the carriers' own scattering is left out. So these values aren't those of a crystal with that many free carriers. The change in the force constants is cut off beyond the nearest atoms, in every method alike. Against r²SCAN's own forces for a frozen sound wave, on ten dopants, that put the bonds' part of the scattering off by about 10% in the middle of the acoustic band, and by a typical factor of 1.5 (2.7 at worst) at the lowest frequencies tested, either way. Against published calculations of 12 defects, r²SCAN's added resistivity is within 40% for nine. For three shallow dopants it's about two to four times smaller than theirs, which we haven't explained."}, "results": {"r²SCAN": {"mean_conductivity_at_300_K_without_free_carriers_W_per_m_K": {"pure": 159, "1e17 per cm³": 157, "1e18 per cm³": 146, "1e19 per cm³": 115, "1e20 per cm³": 55.3, "1e21 per cm³": 14.1}, "defects_per_cm3_that_lower_it_by": {"a tenth": 1.4e+18, "half": 4.2e+19}, "with_1e20_defects_per_cm3": {"fall_at_300_K_percent": 65, "added_thermal_resistivity_at_300_K_m_K_per_kW": 12, "conductivity_at_300_K_with_part_of_the_scattering_W_per_m_K": {"the change of mass alone": 53.7, "the change of the bonds alone": 130}, "other_conductivities_W_per_m_K": {"at 200 K": {"pure": 285, "with_defects": 70.0}, "at 400 K": {"pure": 110, "with_defects": 46.3}, "at 600 K": {"pure": 67.1, "with_defects": 34.7}, "with boundaries that limit free paths to 20 nm, at 300 K": {"pure": 17.9, "with_defects": 13.8}, "with boundaries that limit free paths to 100 nm, at 300 K": {"pure": 46.2, "with_defects": 26.5}, "with boundaries that limit free paths to 1000 nm, at 300 K": {"pure": 95.0, "with_defects": 37.7}}, "below_which_half_of_the_heat_is_carried_by_relaxation_times_at_300_K": {"frequency_THz": {"pure": 3.1}, "free_path_nm": {"pure": 370}}, "mean_scattering_rates_of_phonons_at_300_K_per_ns": {"1 THz": {"by_the_defects": 1.8, "by_their_mass_alone": 1.6, "by_their_bonds_alone": 0.0098, "in_the_pure_crystal": 0.95}, "1.5 THz": {"by_the_defects": 24, "by_their_mass_alone": 15, "by_their_bonds_alone": 0.057, "in_the_pure_crystal": 2.5}, "2 THz": {"by_the_defects": 760, "by_their_mass_alone": 210, "by_their_bonds_alone": 0.23, "in_the_pure_crystal": 5.5}, "3 THz": {"by_the_defects": 59, "by_their_mass_alone": 140, "by_their_bonds_alone": 3.5, "in_the_pure_crystal": 14}, "4 THz": {"by_the_defects": 72, "by_their_mass_alone": 75, "by_their_bonds_alone": 48, "in_the_pure_crystal": 41}, "6 THz": {"by_the_defects": 86, "by_their_mass_alone": 75, "by_their_bonds_alone": 30, "in_the_pure_crystal": 53}}}, "lowest_resonance": {"frequency_THz": 2.1}, "the_guest's_neighbours": [{"to": "4 Si", "distance_Å": 2.63, "stretching_constant_eV_per_Å2": 7.2}], "Si's_neighbours_in_the_pure_crystal": [{"to": "4 Si", "distance_Å": 2.36, "stretching_constant_eV_per_Å2": 7.8}], "principal_stiffnesses_against_moving_that_atom_alone_eV_per_Å2": {"Bi": [12.2, 12.2, 12.2], "Si in the pure crystal": [13.8, 13.8, 13.8]}}, "HSE06": {"mean_conductivity_at_300_K_without_free_carriers_W_per_m_K": {"pure": 167, "1e17 per cm³": 165, "1e18 per cm³": 153, "1e19 per cm³": 120, "1e20 per cm³": 57.1, "1e21 per cm³": 14.6}, "defects_per_cm3_that_lower_it_by": {"a tenth": 1.3e+18, "half": 4e+19}, "with_1e20_defects_per_cm3": {"fall_at_300_K_percent": 66, "added_thermal_resistivity_at_300_K_m_K_per_kW": 12, "conductivity_at_300_K_with_part_of_the_scattering_W_per_m_K": {"the change of mass alone": 55.5, "the change of the bonds alone": 138}, "other_conductivities_W_per_m_K": {"at 200 K": {"pure": 302, "with_defects": 72.5}, "at 400 K": {"pure": 116, "with_defects": 47.8}, "at 600 K": {"pure": 70.9, "with_defects": 36.0}, "with boundaries that limit free paths to 20 nm, at 300 K": {"pure": 18.1, "with_defects": 13.9}, "with boundaries that limit free paths to 100 nm, at 300 K": {"pure": 46.6, "with_defects": 26.8}, "with boundaries that limit free paths to 1000 nm, at 300 K": {"pure": 97.0, "with_defects": 38.3}}, "below_which_half_of_the_heat_is_carried_by_relaxation_times_at_300_K": {"frequency_THz": {"pure": 3.0}, "free_path_nm": {"pure": 440}}, "mean_scattering_rates_of_phonons_at_300_K_per_ns": {"1 THz": {"by_the_defects": 1.8, "by_their_mass_alone": 1.5, "by_their_bonds_alone": 0.0089, "in_the_pure_crystal": 0.88}, "1.5 THz": {"by_the_defects": 23, "by_their_mass_alone": 15, "by_their_bonds_alone": 0.052, "in_the_pure_crystal": 2.3}, "2 THz": {"by_the_defects": 730, "by_their_mass_alone": 210, "by_their_bonds_alone": 0.21, "in_the_pure_crystal": 5.0}, "3 THz": {"by_the_defects": 59, "by_their_mass_alone": 130, "by_their_bonds_alone": 3.2, "in_the_pure_crystal": 13}, "4 THz": {"by_the_defects": 71, "by_their_mass_alone": 75, "by_their_bonds_alone": 45, "in_the_pure_crystal": 39}, "6 THz": {"by_the_defects": 84, "by_their_mass_alone": 75, "by_their_bonds_alone": 27, "in_the_pure_crystal": 56}}}, "lowest_resonance": {"frequency_THz": 2.1}, "the_guest's_neighbours": [{"to": "4 Si", "distance_Å": 2.61, "stretching_constant_eV_per_Å2": 7.7}], "Si's_neighbours_in_the_pure_crystal": [{"to": "4 Si", "distance_Å": 2.35, "stretching_constant_eV_per_Å2": 8.1}], "principal_stiffnesses_against_moving_that_atom_alone_eV_per_Å2": {"Bi": [12.6, 12.6, 12.6], "Si in the pure crystal": [14.3, 14.3, 14.3]}}, "PBEsol": {"mean_conductivity_at_300_K_without_free_carriers_W_per_m_K": {"pure": 127, "1e17 per cm³": 125, "1e18 per cm³": 117, "1e19 per cm³": 92.7, "1e20 per cm³": 47.7, "1e21 per cm³": 13.1}, "defects_per_cm3_that_lower_it_by": {"a tenth": 1.3e+18, "half": 4.7e+19}, "with_1e20_defects_per_cm3": {"fall_at_300_K_percent": 63, "added_thermal_resistivity_at_300_K_m_K_per_kW": 13, "conductivity_at_300_K_with_part_of_the_scattering_W_per_m_K": {"the change of mass alone": 46.2, "the change of the bonds alone": 106}, "other_conductivities_W_per_m_K": {"at 200 K": {"pure": 231, "with_defects": 62.2}, "at 400 K": {"pure": 87.3, "with_defects": 39.1}, "at 600 K": {"pure": 52.9, "with_defects": 28.6}, "with boundaries that limit free paths to 20 nm, at 300 K": {"pure": 15.3, "with_defects": 12.1}, "with boundaries that limit free paths to 100 nm, at 300 K": {"pure": 36.2, "with_defects": 22.6}, "with boundaries that limit free paths to 1000 nm, at 300 K": {"pure": 73.1, "with_defects": 32.2}}, "below_which_half_of_the_heat_is_carried_by_relaxation_times_at_300_K": {"frequency_THz": {"pure": 2.6}, "free_path_nm": {"pure": 540}}, "mean_scattering_rates_of_phonons_at_300_K_per_ns": {"1 THz": {"by_the_defects": 2.5, "by_their_mass_alone": 2.1, "by_their_bonds_alone": 0.013, "in_the_pure_crystal": 1.1}, "1.5 THz": {"by_the_defects": 58, "by_their_mass_alone": 25, "by_their_bonds_alone": 0.079, "in_the_pure_crystal": 2.8}, "2 THz": {"by_the_defects": 560, "by_their_mass_alone": 510, "by_their_bonds_alone": 0.35, "in_the_pure_crystal": 6.3}, "3 THz": {"by_the_defects": 42, "by_their_mass_alone": 70, "by_their_bonds_alone": 18, "in_the_pure_crystal": 21}, "4 THz": {"by_the_defects": 57, "by_their_mass_alone": 49, "by_their_bonds_alone": 59, "in_the_pure_crystal": 66}, "6 THz": {"by_the_defects": 73, "by_their_mass_alone": 61, "by_their_bonds_alone": 35, "in_the_pure_crystal": 84}}}, "lowest_resonance": {"frequency_THz": 1.8}, "the_guest's_neighbours": [{"to": "4 Si", "distance_Å": 2.62, "stretching_constant_eV_per_Å2": 7.2}], "Si's_neighbours_in_the_pure_crystal": [{"to": "4 Si", "distance_Å": 2.35, "stretching_constant_eV_per_Å2": 7.7}], "principal_stiffnesses_against_moving_that_atom_alone_eV_per_Å2": {"Bi": [11.4, 11.4, 11.4], "Si in the pure crystal": [13.1, 13.1, 13.1]}}}, "agreement": "At 300 K, 1e20 of these defects per cm³ lower the mean conductivity by 65% in r²SCAN, 66% in HSE06 and 63% in PBEsol. So the methods agree closely on the added resistivity, whose largest value is 1.13 times the smallest. Beside that of the Si that it replaces, the guest's mean stiffness is 11% lower in r²SCAN, 11% lower in HSE06 and 13% lower in PBEsol. In every method the change of mass alone scatters more than that of the bonds. The lowest resonance is at 2.1 THz in r²SCAN, 2.1 THz in HSE06 and 1.8 THz in PBEsol.", "structure": {"host": {"cell_in_Å": {"r²SCAN": {"a": 5.44}, "HSE06": {"a": 5.432}, "PBEsol": {"a": 5.436}}, "sites_in_r²SCAN": [["Si", "8a", 0.125, 0.125, 0.125]], "origin_choice": 2, "starting_structure": "a measured one from the Crystallography Open Database"}, "the_guest's_place_in_r²SCAN_as_fractions_of_the_cell": [0.124, 0.126, 0.126], "nearby_atoms_in_r²SCAN_in_Å_from_the_guest_with_x_along_a_and_y_in_the_plane_of_a_and_b": [["Bi", 0.0, 0.0, 0.0], ["Si", 1.52, -1.52, 1.51], ["Si", 1.52, 1.51, -1.52], ["Si", -1.52, 1.52, 1.52], ["Si", -1.51, -1.52, -1.52], ["Si", 0.02, 2.76, 2.76], ["Si", -2.76, -2.77, 0.01], ["Si", -2.76, -0.01, 2.76], ["Si", 2.77, 2.76, 0.01], ["Si", -0.01, 2.76, -2.77], ["Si", -2.76, 0.01, -2.77], ["Si", -2.76, 2.76, -0.01], ["Si", -0.01, -2.77, 2.76], ["Si", 2.77, 0.01, 2.76], ["Si", 0.02, -2.77, -2.77], ["Si", 2.77, -0.02, -2.77], ["Si", 2.77, -2.77, -0.02]]}, "notes": {"on all the methods": ["These values are for this defect alone, spread at random, with no clusters or precipitates. The higher concentrations may be far more than the crystal can dissolve.", "A charged defect comes with free carriers or with other defects that balance its charge, and their own scattering is left out, as is any heat that carriers conduct. For a shallow dopant, the free carriers can scatter more than the dopant does.", "Spin–orbit coupling is left out.", "In r²SCAN, the added resistivity at 1e20 per cm³ changes by 2.3% without the finest mesh of wavevectors, by relaxation times, and by 0.12% if the second neighbours' own force constants come from the strain alone.", "In the small supercell, one k-point leaves a force of up to 0.10 eV/Å in r²SCAN on the structure that was relaxed with several. So the defect feels its periodic images strongly there, and the other methods' differences from r²SCAN are less sure.", "The pure crystal's own force constants and scattering rates were calculated once beforehand, in 83 core-hours, which the runs below leave out.", "VASP prints its BRMIX warning once in a charged cell's first, rough run, since that starts from neutral atoms' density. That one is harmless."]}, "run_times": ["r²SCAN relaxation in VASP, 2 runs (64 to 216 atoms): 224 to 410 s each on 32 vCPUs (AMD EPYC, Intel Xeon).", "r²SCAN relaxation in VASP (64 atoms): 48 s on 16 vCPUs (Intel Xeon).", "r²SCAN force constants in VASP (64 atoms): 426 s on 16 vCPUs (AMD EPYC).", "the change in the force constants, and the supercell's stability, 4 runs: 1 to 2 s each on 4 vCPUs (AMD EPYC).", "r²SCAN force constants in VASP, 2 runs (216 atoms): 850 to 859 s each on 32 vCPUs (AMD EPYC).", "the T-matrix, and the Boltzmann equation in phono3py, 3 runs: 282 to 465 s each on 16 vCPUs (AMD EPYC, Intel Xeon).", "the scattering's phase shifts, for any resonances, 3 runs: 86 to 98 s each on 16 vCPUs (AMD EPYC).", "HSE06 relaxation in VASP (64 atoms): 194 s on 16 vCPUs (AMD EPYC).", "HSE06 force constants in VASP (64 atoms): 948 s on 16 vCPUs (AMD EPYC).", "PBEsol relaxation in VASP (64 atoms): 41 s on 16 vCPUs (AMD EPYC).", "PBEsol force constants in VASP (64 atoms): 122 s on 16 vCPUs (Intel Xeon)."]}